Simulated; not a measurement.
{"material": "Pm-3m CuAu₃(111) on P6₃/mmc Pt₂B(0001)", "family": "joints between two conductors", "design": {"substrate": "Pt2B", "film": "CuAu3", "fit": 1}, "method": "One abrupt interface between two stoichiometric slabs in vacuum, at 0 K, with the film strained to the substrate. Indices are on the axes of each space group's standard setting. Each crystal was relaxed beforehand in r²SCAN+rVV10 in VASP. The learned potential PET-MAD ranked its faces and endings, and with D3 chose the arrangement, and but for magnetic metals and some other magnets set the film's thinning and inner displacements and each slab's far face, which DFT holds as they are. r²SCAN+rVV10 in our DFT code (PAW, 480 eV, dipole correction) relaxed up to 6 Å on each side of the interface, and the same atoms of each slab alone, for up to three pairs of endings. The values are those of the pair with the highest work of separation less the cost of its two cuts, which is the potential's less what the bare slabs gain in DFT.", "check_against_measurements": {"summary": "The works were compared with published values for 30 pairs. The 6 pairs of solid elements, whose values rest on estimated surface energies, were 0.27 J/m² off (root mean square), but the 24 of a metal on a carbide, nitride or boride, mostly measured as liquid drops and then raised by 28% (the median by which the solid metals' calculated surface energies exceed their liquids' measured surface tensions), were 1.3 J/m² too high on average, and their differences hardly beat predicting none (1.15 against 1.26 J/m²). The work functions of 41 faces, nearly all of elements, were 0.31 eV off, and 0.11 eV too low on average. Works between other compounds, and the distance, are unchecked. About a fifth of the library was added after this comparison: most of its magnets, ordered alloys and semimetals, every crystal of over 24 atoms, and those with Pr, Nd or a noble gas.", "properties": {"work of separation": {"bar": "missed, with an error in a change of 1.18 J/m², against a bar of 0.45 and 1.44 for predicting no change", "least_change_taken_as_resolved": "1.45 J/m²"}, "contact potential": {"bar": "missed, with an error in a change of 0.41 eV, against a bar of 0.30 and 0.82 for predicting no change", "least_change_taken_as_resolved": "0.45 eV"}}}, "warnings": ["Nothing tests how far the two crystals would react in time, or whether this interface could be grown. Other faces, endings or oxygen contents can give very different values."], "substrate": {"formula": "Pt2B", "space_group": "P6_3/mmc", "lattice_lengths_A": [2.923, 2.923, 10.326], "face": "(0001)", "cells_in_the_ending": 1, "outer_planes_before_relaxing": "Pt, B at 1.4 Å, Pt at 2.8 Å", "on_the_relaxed_bare_face": "each element's outermost atom lies at a depth of 0.0 Å for Pt and 1.4 Å for B", "bare_work_function_eV": 5.44}, "film": {"formula": "CuAu3", "space_group": "Pm-3m", "lattice_lengths_A": [3.999, 3.999, 3.999], "face": "(111)", "cells_in_the_ending": 1, "outer_planes_before_relaxing": "CuAu₃, CuAu₃ at 2.3 Å", "on_the_relaxed_bare_face": "each element's outermost atom lies at a depth of 0.0 Å for Au and 0.2 Å for Cu", "note": "The lattice lengths are the unstrained crystal's, and the bare levels the strained film's.", "bare_work_function_eV": 5.02}, "fit": "1 cell of CuAu₃(111) on 4 of Pt₂B(0001), with [1-10] along [11-20], in 29.6 Å² and 56 atoms; the film is strained by +3.4% and +3.4% in the plane and −3.5% along its normal", "values": {"work_of_separation_J_per_m2": 3.48, "shortest_distance_across_A": 2.77, "contact_potential_eV": -0.42}, "standard_errors": {}, "definitions": {"work_of_separation_J_per_m2": "The energy to part the interface into two relaxed slabs, with the film still strained.", "shortest_distance_across_A": "The shortest distance between an atom of the substrate and one of the film.", "contact_potential_eV": "The film's work function less the substrate's, on the bare faces that join."}, "search": ["the learned potential PET-MAD, with D3's dispersion, relaxed 32 placings, and has a work of separation of 3.35 J/m² for this one", "Pt₂B ends, before relaxing and in one cell of its face, in Pt, B at 1.4 Å, Pt at 2.8 Å", "CuAu₃ ends, before relaxing and in one cell of its face, in CuAu₃, CuAu₃ at 2.3 Å"], "other_endings": [], "bonding": "shortest distance across 2.77 Å (Cu–Pt, the film's atom first); contacts within 1.17 times their covalent radii and 0.7 Å of both atoms' shortest: Cu–Pt 10.1 per nm² at 2.77–2.78 Å, Au–Pt 30.4 per nm² at 2.83–2.88 Å", "structure": {"cell_A": [[5.847, 0.0, 0.0], [-2.923, 5.063, 0.0], [0.0, 0.0, 38.4]], "symbols": "Pt B Pt Pt B Pt Pt B Pt Pt B Pt Pt B Pt Pt B Pt Pt B Pt Pt B Pt Pt B Pt Pt B Pt Pt B Pt Pt B Pt Cu Au Au Au Cu Au Au Au Cu Au Au Au Cu Au Au Au Cu Au Au Au", "substrate_atoms": 36, "positions_from_the_learned_potential_A": [[0.0, 1.68, 7.07], [1.47, 0.84, 8.41], [0.0, 1.69, 9.86], [1.46, 0.84, 12.24], [-0.0, 1.69, 13.62], [1.46, 0.84, 15.01], [0.01, 1.69, 17.36], [1.47, 0.85, 18.75], [0.01, 1.69, 20.11], [-1.46, 4.21, 7.07], [0.0, 3.37, 8.41], [-1.46, 4.22, 9.86], [-0.0, 3.38, 12.24], [-1.46, 4.22, 13.62], [-0.0, 3.38, 15.01], [-1.45, 4.22, 17.38], [0.01, 3.38, 18.75], [-1.44, 4.23, 20.15], [2.93, 1.68, 7.07], [4.39, 0.84, 8.41], [2.93, 1.69, 9.86], [4.38, 0.84, 12.24], [2.92, 1.69, 13.62], [4.38, 0.84, 15.01], [2.93, 1.7, 17.38], [4.39, 0.85, 18.75], [2.93, 1.68, 20.14], [1.46, 4.21, 7.07], [2.93, 3.37, 8.41], [1.47, 4.22, 9.86], [2.92, 3.38, 12.24], [1.46, 4.22, 13.62], [2.92, 3.38, 15.01], [1.47, 4.22, 17.37], [2.93, 3.38, 18.76], [1.46, 4.23, 20.14], [2.94, 3.39, 31.16], [4.36, 0.83, 31.33], [1.51, 0.84, 31.33], [0.0, 3.43, 31.33], [2.92, 0.01, 29.09], [1.46, 2.54, 29.06], [-1.44, 2.53, 29.06], [0.01, 0.03, 29.07], [0.01, 1.7, 26.86], [-1.45, 4.23, 26.86], [1.47, 4.23, 26.86], [2.94, 1.7, 26.86], [2.93, 3.38, 24.64], [4.39, 0.85, 24.64], [1.48, 0.85, 24.64], [0.01, 3.39, 24.64], [2.94, 0.01, 22.35], [1.49, 2.55, 22.43], [-1.47, 2.55, 22.44], [-2.91, 5.05, 22.44]], "relaxed_positions_A": [[0.0, 1.68, 7.07], [1.47, 0.84, 8.41], [0.0, 1.69, 9.86], [1.46, 0.84, 12.24], [0.0, 1.69, 13.62], [1.46, 0.84, 15.01], [0.02, 1.69, 17.37], [1.47, 0.85, 18.76], [0.01, 1.69, 20.12], [-1.46, 4.21, 7.07], [0.0, 3.37, 8.41], [-1.46, 4.22, 9.86], [0.0, 3.38, 12.24], [-1.46, 4.22, 13.62], [0.0, 3.38, 15.01], [-1.44, 4.22, 17.39], [0.01, 3.38, 18.76], [-1.44, 4.22, 20.15], [2.93, 1.68, 7.07], [4.39, 0.84, 8.41], [2.93, 1.69, 9.86], [4.38, 0.84, 12.24], [2.92, 1.69, 13.62], [4.38, 0.84, 15.01], [2.94, 1.69, 17.39], [4.4, 0.85, 18.76], [2.94, 1.68, 20.15], [1.46, 4.21, 7.07], [2.93, 3.37, 8.41], [1.47, 4.22, 9.86], [2.92, 3.38, 12.24], [1.46, 4.22, 13.62], [2.92, 3.38, 15.01], [1.48, 4.22, 17.39], [2.94, 3.38, 18.76], [1.47, 4.23, 20.15], [2.94, 3.38, 31.14], [4.37, 0.82, 31.31], [1.52, 0.84, 31.31], [0.01, 3.43, 31.31], [2.93, 0.01, 29.07], [1.46, 2.54, 29.04], [-1.43, 2.53, 29.04], [0.02, 0.02, 29.05], [0.02, 1.7, 26.84], [-1.44, 4.23, 26.84], [1.48, 4.23, 26.84], [2.94, 1.7, 26.84], [2.94, 3.38, 24.65], [4.4, 0.85, 24.63], [1.48, 0.85, 24.63], [0.01, 3.38, 24.63], [2.94, 0.01, 22.36], [1.5, 2.55, 22.44], [-1.47, 2.55, 22.44], [-2.91, 5.04, 22.44]], "largest_force_eV_per_A": 0.017}, "run_times": ["structure search with the learned potential PET-MAD and D3 (56 atoms): 87 s on 16 vCPUs (AMD EPYC).", "r²SCAN+rVV10 relaxation of a slab in our DFT code, 3 runs (20 to 56 atoms): 39 to 150 s each on 16 vCPUs (AMD EPYC, Intel Xeon).", "r²SCAN+rVV10 single point of a slab in our DFT code, 3 runs (20 to 56 atoms): 22 to 87 s each on 16 vCPUs (AMD EPYC, Intel Xeon)."]}